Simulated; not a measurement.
{"material": "amorphous C₃₈Si₃₇H₂₅ at 1.793 g/cm³", "nominal_atomic_percent": {"C": 38.0, "H": 25.0, "Si": 37.0}, "how_its_cells_were_made": "Learned potentials (NEPs) cooled 6 melts of about 120 atoms (starting temperature 3200 to 3600 K) at 7 to 7.9 K/ps, at the stated density. Of several coolings of each, the amorphous one of lowest energy was annealed by the learned potential PET-MAD. The amorphous ones were 6 from the NEP fitted to PBEsol. VASP, in r²SCAN+rVV10 without spin, then relaxed each glass's atoms at 0 K. Springs hindered gas molecules from forming while it was hot. The density is an input. So fast a quench leaves far more dangling bonds than a real film has, and the composition may really crystallise or unmix.", "cell": "Number 5 of 6. One cell's values scatter about the glass's.", "atoms_in_the_cell": {"C": 45, "H": 30, "Si": 44}, "structure": {"method": "A learned potential's quench, last relaxed in r²SCAN+rVV10 by our DFT code.", "cubic_cell_side_angstrom": 11.871, "positions_angstrom": {"C": [[6.93, 0.53, 0.67], [8.54, 6.97, 10.58], [4.93, 10.97, 10.82], [8.57, 7.44, 2.1], [2.18, 3.73, 11.76], [5.19, 10.62, 2.17], [9.77, 4.52, 8.85], [0.91, 4.19, 9.42], [11.57, 5.37, 0.52], [2.47, 10.88, 0.63], [4.12, 8.43, 0.22], [1.08, 1.36, 1.19], [11.63, 7.24, 9.56], [9.98, 0.72, 1.29], [6.74, 4.58, 9.77], [0.01, 7.28, 2.91], [8.39, 3.12, 5.66], [2.4, 1.03, 10.18], [1.03, 8.28, 0.31], [8.46, 2.19, 8.66], [8.76, 2.77, 11.54], [4.19, 1.45, 0.56], [11.37, 2.3, 10.69], [8.49, 10.41, 2.56], [2.6, 11.78, 3.55], [11.74, 11.12, 11.15], [10.29, 5.46, 1.09], [5.95, 1.54, 9.83], [7.37, 5.07, 0.79], [9.75, 5.72, 4.37], [2.77, 6.48, 10.4], [2.68, 8.88, 2.88], [7.5, 1.17, 3.46], [4.75, 5.09, 0.6], [11.86, 10.4, 2.34], [5.52, 7.42, 2.49], [7.01, 9.21, 0.22], [2.39, 9.47, 9.93], [10.08, 0.72, 4.13], [2.64, 6.21, 1.66], [6.84, 5.32, 3.7], [9.14, 3.48, 2.72], [5.61, 8.26, 9.58], [10.0, 9.15, 0.04], [8.46, 11.55, 10.49]], "H": [[2.02, 11.72, 4.47], [11.73, 5.73, 7.31], [10.68, 5.22, 4.68], [10.71, 2.71, 6.99], [0.8, 2.19, 1.85], [3.22, 3.54, 2.49], [7.93, 6.38, 8.05], [8.08, 0.36, 6.2], [3.49, 6.77, 9.62], [4.2, 0.02, 8.27], [7.16, 11.53, 8.07], [0.63, 9.2, 4.81], [3.75, 4.13, 9.41], [8.31, 9.87, 3.51], [3.11, 0.87, 3.53], [0.52, 1.63, 8.08], [7.49, 8.0, 4.61], [9.53, 6.47, 5.13], [7.33, 3.13, 5.96], [6.06, 3.05, 7.51], [6.09, 5.33, 4.51], [11.07, 1.0, 4.51], [4.39, 10.01, 4.79], [5.52, 7.73, 8.63], [6.79, 1.99, 3.36], [7.77, 3.01, 11.17], [0.38, 6.63, 3.72], [9.99, 9.38, 9.41], [11.58, 7.8, 8.61], [3.52, 6.58, 4.32]], "Si": [[4.34, 0.52, 9.67], [6.01, 5.58, 1.95], [5.81, 1.89, 11.77], [11.68, 9.69, 0.59], [7.0, 8.09, 10.61], [3.58, 7.22, 2.98], [0.87, 6.7, 1.34], [8.57, 9.09, 1.26], [0.92, 2.18, 9.4], [0.79, 8.96, 3.35], [6.66, 3.01, 8.88], [2.58, 9.09, 0.99], [1.75, 11.09, 10.7], [7.14, 7.2, 3.4], [5.51, 8.91, 1.33], [11.45, 0.97, 0.15], [6.94, 11.63, 2.37], [10.01, 10.54, 10.63], [4.23, 9.28, 10.38], [10.18, 11.29, 2.7], [8.61, 0.94, 0.09], [9.3, 1.73, 2.74], [4.24, 11.49, 0.7], [0.36, 3.96, 11.26], [3.73, 6.63, 0.14], [1.49, 11.64, 2.03], [8.57, 6.36, 0.55], [6.15, 4.34, 11.48], [9.34, 3.18, 7.34], [8.85, 3.98, 1.08], [2.54, 4.66, 10.12], [8.46, 4.36, 4.16], [10.14, 6.59, 2.74], [1.46, 7.88, 10.38], [6.76, 10.94, 11.35], [8.5, 1.22, 5.06], [10.11, 7.95, 10.47], [3.8, 10.33, 3.46], [3.13, 4.45, 1.3], [8.21, 5.56, 9.28], [9.68, 2.93, 9.95], [2.51, 1.9, 0.03], [7.58, 0.62, 9.12], [11.49, 5.37, 8.74]]}}, "density": {"method": "It's an input.", "g_per_cm3": 1.79}, "pressure": {"method": "The static pressure at that density, in r²SCAN+rVV10 by our DFT code.", "known_error": "It was within 1.5 GPa of VASP's in 19 films. It depends on the quench, and isn't a prediction of a deposited film's stress.", "gpa": -2.7}, "thermal_conductivity": {"method": "Calculated by the harmonic theory of Allen and Feldman, in r²SCAN+rVV10 without spin, by our plane-wave PAW DFT code. That relaxed the cell's atoms again at its volume, to 0.003 eV/Å, and found its force constants by perturbation theory, at 500 eV and the k-point (¼, ¼, ¼). They were interpolated to 4×4×4 wavevectors. The long-ranged forces of the Born charges are left out in this cell, where the filled and empty levels at that k-point, which may be a defect's, lie within 0.5 eV, and the levels there are smeared by 0.05 eV. A mode's diffusivity sums its couplings to the others by the heat flux, and we gave that sum's delta function a Gaussian's standard deviation of 1.8 meV, which is four spacings of the lower half of the modes. The modes have Bose–Einstein statistics, and the structure is frozen at every temperature. Anharmonicity, the long free paths of sound waves, any electrons' heat and a film's interfaces are left out.", "known_error": "It failed its check, and can read far too low. For 17 films of silicon nitride, silicon and carbon at room temperature, it gave a median 0.7 of the measured value, and 0.4 to 1.0 for eight in ten. It told them apart no better than one constant does. Hydrogenated silicon came out at a third of the measured value, and a bulk diamond-like carbon at under a tenth. Three carbon films read 0.8 to 1.5 at room temperature, and 0.4 to 0.9 at 100 K.", "cautions": ["Some of these results are doubtful; see the notes after them."], "at_300_k_w_per_m_k": 0.707, "along_x_y_and_z_at_300_k_w_per_m_k": [1.01, 0.905, 0.212], "by_temperature_w_per_m_k": {"100 K": 0.329, "150 K": 0.477, "200 K": 0.582, "250 K": 0.655, "300 K": 0.707, "400 K": 0.774, "500 K": 0.812, "600 K": 0.835}, "notes_on_the_results": {"cautions": ["In this cell, halving or doubling the Gaussian changes the value at 300 K by 12%.", "In this cell, halving or doubling the Gaussian changes the value at 100 K by 26%."]}}, "notes_on_the_results": {"remarks": ["The cells that count have small voids, as 4% of their volume lies over 2.5 Å from any atom."]}, "run_times": ["r²SCAN+rVV10 relaxation, perturbation theory and Allen–Feldman sums in our DFT code (119 atoms): 1,068 s on 16 vCPUs (AMD EPYC)."]}